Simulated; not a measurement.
{"formula": "Mg4RhAg2", "space_group": "R-3m", "property": "Bader charges", "method": {"name": "r²SCAN, with Bader's analysis of the density", "program": "our DFT code", "known_error": "In our tests on over 100 crystals, our DFT code's and VASP's mean charges of an element differed by 0.01 e in the median, and by about 0.3 e at most, in perchlorates, where our DFT code's match a calculation with all the electrons."}, "notes": ["Sites are numbered by element in the order of the structure's list, and are given only where an element's atoms differ by 0.05 e or more.", "A Bader charge is not an oxidation state: in a salt it's usually smaller, and in an alloy it also counts how the atoms share the space.", "Our own script averages the atoms' charges, and gives any maximum of the density on a bond between two like atoms of a non-metal or metalloid to those atoms.", "Electrons between the atoms, as in an electride, count as an atom's unless the density has a maximum there."], "values": {"mean_charges_e": {"Mg": 1.51, "Rh": -2.06, "Ag": -1.98}, "charges_of_unlike_sites_e": {"Mg1": 1.47, "Mg2": 1.55}, "mean_basin_volumes_Å3": {"Mg": 7.1, "Rh": 29.6, "Ag": 36.8}}, "structure": {"cell": {"a": 4.514, "c": 22.326}, "sites": [["Mg", "6c", 0, 0, 0.1254], ["Mg", "6c", 0, 0, 0.3745], ["Rh", "3a", 0, 0, 0], ["Ag", "6c", 0, 0, 0.2532]], "relaxed_in": "r²SCAN", "starting_structure": "a calculated one from the Alexandria database"}, "ground_state": {"method": "r²SCAN", "program": "our DFT code", "energy_above_hull_meV_per_atom": 62, "magnetic_order": "none"}, "run_times": {"this_property": ["Our DFT code, r²SCAN single point with Bader charges (7 atoms, 864 k-points): 20 s on 4 vCPUs (AMD EPYC)."]}}